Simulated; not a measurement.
{"formula": "BaAg2SnSeS3", "space_group": "P1", "property": "dielectric response", "method": {"name": "r²SCAN perturbation theory for the field, and r²SCAN+rVV10 finite displacements for the vibrations, at 0 K", "program": "dft", "known_error": "In our tests against measurements, in r²SCAN, electronic permittivities over 5, in transition metals' compounds, were typically 16% too high (12 crystals), and static ones under 20 in those compounds were 13% off (10, mostly measured at room temperature)."}, "notes": ["In our tests on crystals that have gaps under 1.5 eV and no Pb or Bi, the electronic permittivity was up to 40% off.", "The indices and the reflectance, at normal incidence, hold well below the gap and above the vibrations, and the polarisability is by Clausius and Mossotti's relation. A single permittivity is a mean over directions, and the single index and the reflectance follow from the mean electronic permittivity. The principal indices are listed lowest first, and the birefringence is their spread.", "Tensors have x along a and y in the plane of a and b, and a Born tensor is that of the atom at its site's listed position, with a row for each direction of the field. An element's sites are numbered in the structure's order.", "The listed frequencies are harmonic, at Γ and transverse, with each degenerate set given once. Stability away from Γ wasn't calculated.", "The static permittivity is for a cell that keeps its shape, so it leaves out any part from a piezoelectric strain.", "The values leave out spin–orbit coupling.", "The remaining notes are on the crystal's structure and ground state.", "r²SCAN+rVV10 puts Cu's and Ag's filled d levels too high, so such a compound's gap is typically 0.6 to 1.1 eV too narrow, and can close."], "caution": "Some of these results are doubtful; see the notes after them.", "structure": {"cell": {"a": 6.4, "b": 6.44, "c": 6.487, "alpha": 115.2, "beta": 111.86, "gamma": 101.19}, "sites": [["Ag", "1a", 0, 0, 0], ["Ag", "1a", 0.3861, 0.356, 1.0005], ["Ba", "1a", 0.7019, 0.1931, 0.512], ["Sn", "1a", 0.1956, 0.6853, 0.4907], ["Se", "1a", 0.2312, 0.7214, 0.9069], ["S", "1a", 0.1741, 0.0612, 0.5101], ["S", "1a", 0.5612, 0.6531, 0.4849], ["S", "1a", 0.8306, 0.3162, 0.105]], "relaxed_in": "r²SCAN+rVV10", "starting_structure": "a calculated one from the Open Quantum Materials Database"}, "values": {"static_permittivity": 12.0, "electronic_permittivity": 6.39, "ionic_permittivity": 5.63, "refractive_index": 2.53, "principal_refractive_indices": [2.388, 2.554, 2.637], "birefringence": 0.249, "reflectance_below_the_gap": 0.188, "electronic_polarisability_Å3_per_formula_unit": 31.3, "static_permittivity_tensor": [[11.3, -1.2, 0.8], [-1.2, 11.3, -1.3], [0.8, -1.3, 13.5]], "electronic_permittivity_tensor": [[6.24, -0.49, -0.18], [-0.49, 6.16, 0.12], [-0.18, 0.12, 6.79]], "born_charges_e": [{"site": "Ag1", "mean": 0.98, "tensor": [[0.88, -0.27, 0.09], [-0.3, 0.71, -0.07], [-0.04, 0.06, 1.37]]}, {"site": "Ag2", "mean": 1.07, "tensor": [[1.06, -0.38, -0.07], [-0.34, 1.0, 0.09], [0.05, 0.03, 1.15]]}, {"site": "Ba", "mean": 2.82, "tensor": [[2.82, 0.12, 0.26], [0.14, 2.88, -0.15], [0.23, -0.16, 2.74]]}, {"site": "Sn", "mean": 3.08, "tensor": [[3.05, 0.18, -0.29], [0.14, 3.1, 0.16], [-0.31, 0.18, 3.1]]}, {"site": "Se", "mean": -1.83, "tensor": [[-1.43, -0.14, 0.12], [-0.04, -1.75, -0.03], [0.01, 0.12, -2.31]]}, {"site": "S1", "mean": -2.06, "tensor": [[-2.04, 0.37, 0.13], [0.31, -2.41, 0.25], [0.2, 0.06, -1.72]]}, {"site": "S2", "mean": -2.07, "tensor": [[-2.51, 0.23, -0.2], [0.28, -1.96, -0.05], [0.06, -0.14, -1.74]]}, {"site": "S3", "mean": -1.99, "tensor": [[-1.82, -0.13, -0.03], [-0.2, -1.57, -0.19], [-0.2, -0.15, -2.57]]}], "infrared_active_frequencies_cm-1": [42, 50, 51, 58, 61, 71, 82, 97, 113, 122, 146, 151, 170, 174, 211, 228, 248, 257, 335, 346, 349], "permittivity_that_each_adds": [0.28, 0.38, 0.11, 0.2, 0.03, 1.29, 0.03, 0.29, 0.04, 0.41, 0.4, 0.31, 0.15, 0.59, 0.05, 0.3, 0.16, 0.2, 0.06, 0.16, 0.2], "other_optical_frequencies_cm-1": [], "highest_polar_longitudinal_frequency_cm-1": 367}, "ground_state": {"method": "r²SCAN+rVV10", "program": "dft", "energy_above_hull_meV_per_atom": 4, "magnetic_order": "none"}, "notes_on_the_results": {"notes": ["The least direct gap is only 1.07 eV in r²SCAN+rVV10, whose gaps are usually too narrow, so the electronic permittivity and the figures that grow with it may be too large. In our tests r²SCAN's ε∞ was 7% above measurement in GaAs, but 29% in Cu₂O, whose band edge has d states.", "Of the 5.63 that the ions add to the mean permittivity, 1.29 comes from the vibration at 71 cm⁻¹ (kinetic energy 39% Ag, 28% Ba and 14% Sn) and 0.59 from that at 174 cm⁻¹ (78% S and 11% Sn). The lowest vibration that adds 0.1 or more is at 42 cm⁻¹ (63% Ag and 23% Ba), and adds 0.28. The polar vibrations' mean frequency, weighted by what each adds and taken over inverse squares, is 83 cm⁻¹.", "The lowest optical vibration's kinetic energy is 63% Ag and 23% Ba, and the highest one's 80% S and 19% Sn."]}, "run_times": {"this_property": ["r²SCAN+rVV10 finite-difference Γ-point phonons with their ground state (8 atoms, 5×5×5 k-mesh): 3.0 min on 16 vCPUs (AMD EPYC).", "r²SCAN DFPT permittivity and Born charges with their ground state (8 atoms, 5×5×5 k-mesh, further k-points of its own for the field's response): 62 s on 16 vCPUs (AMD EPYC).", "Together these used 64 vCPU-minutes."]}}